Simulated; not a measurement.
{"formula": "NiPt", "space_group": "P2/m", "property": "Bader charges", "method": {"name": "r²SCAN, with Bader's analysis of the density", "program": "our DFT code", "known_error": "In our tests on over 100 crystals, our DFT code's and VASP's mean charges of an element differed by 0.01 e in the median, and by about 0.3 e at most, in perchlorates, where our DFT code's match a calculation with all the electrons."}, "notes": ["Sites are numbered by element in the order of the structure's list, and are given only where an element's atoms differ by 0.05 e or more.", "A Bader charge is not an oxidation state: in a salt it's usually smaller, and in an alloy it also counts how the atoms share the space.", "Our own script averages the atoms' charges, and gives any maximum of the density on a bond between two like atoms of a non-metal or metalloid to those atoms.", "Electrons between the atoms, as in an electride, count as an atom's unless the density has a maximum there.", "The values leave out spin–orbit coupling.", "The remaining notes are on the crystal's structure and ground state.", "r²SCAN can give a metal moments that are too large, or that the real one lacks, and can choose the wrong order."], "caution": "The crystal's structure or ground state is in some doubt; see the notes after the results.", "values": {"mean_charges_e": {"Ni": 0.37, "Pt": -0.37}, "charges_of_unlike_sites_e": {"Ni1": 0.37, "Ni2": 0.45, "Ni3": 0.37, "Ni4": 0.33, "Pt1": -0.36, "Pt2": -0.43, "Pt3": -0.33}, "mean_basin_volumes_Å3": {"Ni": 10.2, "Pt": 16.2}}, "structure": {"cell": {"a": 6.482, "b": 2.703, "c": 9.047, "beta": 91.53}, "sites": [["Ni", "1a", 0, 0, 0], ["Ni", "1c", 0, 0, 0.5], ["Ni", "2m", 0.3384, 0, 0.3275], ["Ni", "2n", 0.3324, 0.5, 0.088], ["Pt", "2m", 0.3351, 0, 0.8485], ["Pt", "2n", 0.0193, 0.5, 0.2522], ["Pt", "2n", 0.3309, 0.5, 0.5797]], "relaxed_in": "r²SCAN", "starting_structure": "a calculated one from the Alexandria database"}, "ground_state": {"method": "r²SCAN", "program": "our DFT code", "energy_above_hull_meV_per_atom": 29, "magnetic_order": "ferromagnetic"}, "notes_on_the_results": {"notes": ["The remaining notes are on the crystal's structure and ground state.", "The crystal lies 29 meV per atom above another structure of this formula, one from the Materials Project in space group P4/mmm."]}, "run_times": {"this_property": ["Our DFT code, r²SCAN single point with Bader charges (12 atoms, 560 k-points, spin-polarised): 2.1 min on 16 vCPUs (AMD EPYC)."]}}